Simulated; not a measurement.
{"formula": "Rb2CuF5", "space_group": "P4/mmm", "property": "magnetic ground state among collinear orders", "method": {"name": "r²SCAN", "program": "dft", "known_error": "On insulators without a U in our tests, it told rightly whether a magnet has a net moment or is an antiferromagnet in 124 of 135, missed measured ordered moments by 0.4 μB on average, and gave an order to 9 of 22 that really have none. Its competing phases and elements may have used any of our builds. Put on one zero, their energies agreed within 0.13 meV per atom in nine of ten, but about one magnetic run in fifty ended in another state."}, "notes": ["The moments are spins alone, and a site's is that within a sphere whose radius is about 0.4 of its atom's shortest bond.", "A label such as F2 counts that element's sites, in the structure's order."], "caution": "Some of these results are doubtful; see the notes after them.", "structure": {"cell": {"a": 6.173, "c": 3.838}, "sites": [["Rb", "2e", 0, 0.5, 0.5], ["Cu", "1a", 0, 0, 0], ["F", "1b", 0, 0, 0.5], ["F", "4j", 0.215, 0.215, 0]], "relaxed_in": "r²SCAN", "starting_structure": "a calculated one, made by putting other elements into a structure from the Materials Project or the Crystallography Open Database and relaxing it with the learned potential PET-OMat"}, "values": {"magnetic_order": "antiferromagnetic", "kind_of_order_is_decided_in_this_method": true, "net_moment_μB_per_formula_unit": 0.0, "site_moments_μB": {"Cu": [1.15, -1.15], "F2": [0.13, -0.13]}, "list_of_orders": [{"order": "the ground state's order (spins opposed in all of the Cu–Cu pairs at 3.87 Å and all at 6.16 Å)", "energy_meV_per_magnetic_atom": -172}, {"order": "spins opposed in all of the Cu–Cu pairs at 3.87 Å and half at 6.16 Å", "energy_meV_per_magnetic_atom": -172}, {"order": "spins opposed in all of the Cu–Cu pairs at 3.87 Å and none at 6.16 Å", "energy_meV_per_magnetic_atom": -171}, {"order": "spins opposed in none of the Cu–Cu pairs at 3.87 Å and all at 6.16 Å", "energy_meV_per_magnetic_atom": -0.9}, {"order": "parallel spins", "energy_meV_per_magnetic_atom": 0}]}, "ground_state": {"method": "r²SCAN", "program": "dft", "energy_above_hull_meV_per_atom": 0}, "notes_on_the_results": {"notes": ["By their coarse meshes of k-points, the list's energies can be several meV off.", "Spins are opposed in all of the Cu–Cu pairs at 3.84 Å. The spins form alternating (111) layers, 2.9 Å apart. The pairs that F bridges at over 140° are Cu–F–Cu at 3.84 Å (180°), all opposed.", "This is the lowest state found from seven collinear starts. The list's distances and energies, per Cu, are from rougher runs with fewer k-points, on the structure relaxed from parallel spins. With the two compared states relaxed and with the full k-points, this state lies 175 meV per Cu below parallel spins. The list leaves out further states, from −0.5 up.", "Without a U, the gap in r²SCAN of a compound with moments on an open d shell can be several times too narrow."]}}